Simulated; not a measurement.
{"formula": "CaPtP2O7", "space_group": "Imma", "property": "spin–orbit splittings at the band edges", "method": {"name": "r²SCAN with spin–orbit coupling", "program": "dft", "known_error": "In our tests on 11 semiconductors with no atom heavier than tellurium, r²SCAN's split-off energies were typically 5% under the measured ones (in Carrier and Wei, arXiv:cond-mat/0403409), while its gaps are usually too narrow, and its spin splittings have had only one test against measurement (Sakano et al., arXiv:1205.3005)."}, "notes": ["The bands, and so the gap, were made self-consistent with spin–orbit coupling, with no atom moved.", "The crystal has an inversion, which with time reversal keeps every level twofold, so no band's spins are split.", "Coordinates of k are in the reciprocal axes of the conventional cell."], "caution": "The crystal's structure or ground state is in some doubt; see the notes after the results.", "structure": {"cell": {"a": 5.938, "b": 12.95, "c": 7.252}, "sites": [["Ca", "4a", 0, 0, 0], ["Pt", "4c", 0.25, 0.25, 0.25], ["P", "8h", 0, 0.1392, 0.561], ["O", "4e", 0, 0.25, 0.6608], ["O", "8h", 0, 0.0574, 0.7037], ["O", "16j", 0.2178, 0.1361, 0.4434]], "relaxed_in": "r²SCAN", "starting_structure": "a guess, made by putting other elements into another crystal's structure, and relaxing or resizing it with learned potentials"}, "values": {"r²SCAN_gap_without_the_coupling_eV": 0.73, "r²SCAN_gap_with_the_coupling_eV": 0.75, "valence_top_at": "zone-boundary point k = (0, 1, 0)", "conduction_bottom_at": "zone-boundary point k = (0, 0.5, 0.5)", "valence_spin_splitting_meV": 0, "valence_spin_splitting_coefficient_α_eV_Å": 0, "conduction_spin_splitting_meV": 0, "conduction_spin_splitting_coefficient_α_eV_Å": 0}, "ground_state": {"method": "r²SCAN", "program": "dft", "energy_above_hull_meV_per_atom": 9, "magnetic_order": "none"}, "notes_on_the_results": {"notes": ["Without the coupling, neither edge is a threefold level that lies clear of the other bands, so no split-off energy is given.", "The remaining notes are on the crystal's structure and ground state.", "The crystal's relaxation began in space group Pnma with 44 atoms in the primitive cell, and ended within 0.03 Å of the higher symmetry of space group Imma.", "In our tests on compounds of Rh, Ir, Pd, Pt or Au with oxygen or a halogen, so narrow a gap in r²SCAN was typically 45 to 65% narrower than HSE06's, which may itself be too wide."]}, "run_times": {"this_property": ["r²SCAN+SOC single point with band energies (22 atoms, 72 k-points, with a search for the band edges over many further k-points): 21 s on 16 vCPUs (AMD EPYC)."]}}